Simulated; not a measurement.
{"formula": "TiPtSn", "space_group": "F-43m", "property": "band gap under pressure", "method": {"name": "r²SCAN, from cells of slightly less and more volume with the shape and atoms relaxed, at 0 K", "program": "dft", "known_error": "In our tests of r²SCAN on nine mostly stiff crystals without moments, the gap's dE/d ln V was on average 1.0 eV from the measured one and its dE/dP 7 meV per GPa, though a soft crystal's error per GPa can be many times that."}, "notes": ["The slopes leave out spin–orbit coupling, which can change them.", "The remaining notes are on the crystal's structure and ground state.", "In an intermetallic compound, boride, carbide or silicide of a transition metal, the gap in r²SCAN can be too wide as well as too narrow.", "With spin–orbit coupling a gap in r²SCAN is usually too narrow, so it needn't be nearer the real one than the gap without."], "structure": {"cell": {"a": 6.188}, "sites": [["Ti", "4a", 0, 0, 0], ["Pt", "4c", 0.25, 0.25, 0.25], ["Sn", "4b", 0.5, 0.5, 0.5]], "relaxed_in": "r²SCAN", "starting_structure": "a measured one from the Crystallography Open Database"}, "values": {"gap_slope_with_pressure_meV_per_GPa": 6.7, "gap_slope_with_log_volume_eV": -1.01, "least_direct_gap_slope_with_log_volume_eV": -2.32, "hydrostatic_bulk_modulus_GPa": 151}, "ground_state": {"method": "r²SCAN", "program": "dft", "energy_above_hull_meV_per_atom": 0, "band_gap_eV": 0.98, "band_gap_with_spin_orbit_eV": 0.87, "magnetic_order": "none"}, "notes_on_the_results": {"notes": ["With 2% less and more volume (steps of 0.02 in ln V), and the shape and atoms relaxed, the pressure changes by +3.17 and −2.88 GPa, which is a bulk modulus of 151 GPa.", "The r²SCAN gap changes by +20 meV when squeezed and by −20 meV when stretched, so dE/d ln V is −1.01 eV and dE/dP is 6.7 meV per GPa.", "The least direct gap changes by +47 meV when squeezed and by −46 meV when stretched, so its dE/d ln V is −2.32 eV and its dE/dP is 15.4 meV per GPa."]}, "run_times": {"this_property": ["r²SCAN relaxation in a fixed cell, 3 runs (3 atoms, 9×9×9 k-mesh, 1 step): 4 s each on 4 vCPUs (AMD EPYC), summing to 12 s.", "r²SCAN single point with band energies, 3 runs (3 atoms, bands at 34 k-points): from 2 s (6×6×6 k-mesh) to 3 s (7×7×7 k-mesh) on 4 vCPUs (AMD EPYC), summing to 7 s.", "Together these used 76 vCPU-seconds."]}}